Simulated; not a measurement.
{"formula": "ErRh3Si2", "space_group": "Imma", "property": "electric field gradients and quadrupole couplings", "method": {"name": "r²SCAN", "program": "our DFT code", "known_error": "In our tests on 74 crystals, 83 quadrupole couplings of various elements lay typically 10% from the measured ones, and within 25% four times in five, though small ones can be far off."}, "notes": ["The gradients are for atoms at rest. Vzz is the tensor's principal value of largest size. A site's number counts its element's sites in the structure's order.", "In our tests on five metals of lanthanides with 4f in the core, each relaxed in both codes, our DFT code's and VASP's gradients at atoms other than the lanthanide and Pt differed by up to a quarter, and small ones and their asymmetries by more.", "The remaining notes are on the crystal's structure and ground state.", "Er is calculated as trivalent, with its 4f electrons held in the core, so their moment and levels are left out. Its PAW file is pslibrary's, regenerated with an added f projector that was set by agreement with VASP."], "caution": "Some of these results are doubtful; see the notes after them.", "structure": {"cell": {"a": 7.124, "b": 9.522, "c": 5.503}, "sites": [["Er", "4e", 0, 0.25, 0.7006], ["Rh", "4c", 0.25, 0.25, 0.25], ["Rh", "8f", 0.2861, 0, 0], ["Si", "8h", 0, 0.078, 0.193]], "relaxed_in": "r²SCAN", "starting_structure": "a calculated one from the Materials Project"}, "values": {"sites": {"Er": {"Vzz_1e21_V_per_m2": null}, "Rh1": {"Vzz_1e21_V_per_m2": 4.38, "asymmetry": 0.99}, "Rh2": {"Vzz_1e21_V_per_m2": 2.97, "asymmetry": 0.64, "Vzz_axis": "at 81° to its shortest bond (to Si)"}, "Si": {"Vzz_1e21_V_per_m2": -3.68, "asymmetry": 0.65}}}, "ground_state": {"method": "r²SCAN", "program": "our DFT code", "energy_above_hull_meV_per_atom": 0, "magnetic_order_without_4f_moments": "none"}, "notes_on_the_results": {"notes": ["In 10²¹ V/m², Vzz comes out as +9.69 (asymmetry 0.84) at Er. That isn't given as a value, since the 4f electrons are frozen as a round shell, which leaves out their own gradient.", "By Löwdin's projections, Rh1's d orbitals hold 8.42 electrons, and dxy + dx²−y² − (dxz + dyz)/2 − dz² is −0.07, with z along the axis of Vzz; Rh2's d orbitals hold 8.39 electrons, and dxy + dx²−y² − (dxz + dyz)/2 − dz² is −0.17, with z along the axis of Vzz. These counts move charge from anions to cations, so they compare only between sites with like neighbours, and to about 0.03 electron. A positive imbalance makes Vzz more positive, but uneven p orbitals, which aren't counted, often outweigh it.", "At Si, a coarser mesh of k-points may change the gradient by up to a quarter, or by 0.04 × 10²¹ V/m² where it is small.", "Where the asymmetry is near 1, Vzz's sign and axis say little.", "The remaining notes are on the crystal's structure and ground state.", "Learned potentials relaxed some other structures of this formula and put them higher, and DFT didn't calculate them, so one may still be lower."]}, "run_times": {"this_property": ["Our DFT code, r²SCAN single point with electric field gradients, 2 runs (12 atoms): 8 s (576 k-points) and 13 s (1,152 k-points) on 16 vCPUs (AMD EPYC).", "Our DFT code, r²SCAN single point (12 atoms, 576 k-points): 14 s on 16 vCPUs (AMD EPYC).", "Together these used 9.3 vCPU-minutes."]}}